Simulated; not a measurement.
{"formula": "PrNiZn", "space_group": "P-62m", "property": "pair of antisites", "of": {"defect": "Ni and Zn on each other's sites", "charge": 0}, "method": {"name": "r²SCAN supercell, relaxed in a fixed cell", "program": "our DFT code", "known_error": "It wasn't checked against measurement; in our tests larger cells changed it by up to 0.52 eV, and may change it by more where the two atoms aren't neighbours or leave their sites."}, "notes": ["Two nearby atoms of unlike elements, from among Ni, Pr and Zn, were exchanged in a supercell of 54 atoms that repeats every 10.6 Å, and all atoms were relaxed in the fixed cell.", "An element's sites are numbered in the order in which the structure lists them.", "The remaining notes are on the crystal's structure and ground state.", "Pr is calculated as trivalent, with its 4f electrons held in the core, so their moment and levels are left out. Its PAW file is pslibrary's, regenerated with an added f projector that was set by agreement with VASP."], "values": {"energy_to_exchange_two_nearby_atoms_eV": 0.65}, "structure": {"cell": {"a": 7.193, "c": 3.866}, "sites": [["Pr", "3f", 0.416, 0, 0], ["Ni", "1a", 0, 0, 0], ["Ni", "2d", "1/3", "2/3", 0.5], ["Zn", "3g", 0.7724, 0, 0.5]], "relaxed_in": "r²SCAN", "starting_structure": "a calculated one from the Materials Project"}, "ground_state": {"method": "r²SCAN", "program": "our DFT code", "energy_above_hull_meV_per_atom": 10, "magnetic_order_without_4f_moments": "none"}, "notes_on_the_results": {"notes": ["The cheapest pair that stays exchanged is Ni1–Zn (2.53 Å), whose exchange takes 0.65 eV.", "The mean distance to the atoms that were nearest to each site goes from 2.53 to 2.59 Å with Zn on Ni1's site (5 Zn and 1 Ni, which end at 2.46 to 2.63 Å) and from 2.68 to 2.59 Å with Ni on Zn's site (3 Zn and 1 Ni, which end at 2.44 to 2.72 Å).", "A learned potential (PET-OMat) gave DFT its first guesses, and found no other low minimum by pushing the atoms around this pair, leaving aside any in which it goes back. Also relaxed: Ni2–Zn (2.85 Å), 0.13 eV higher; Ni2–Pr (5.47 Å), 2.78 eV higher; another Ni2–Pr (5.47 Å), 2.98 eV higher; Ni2–Pr (6.19 Å), 3.23 eV higher. Part of that comparison is only on the relaxation's coarser k-points. Ni1–Pr (2.99 Å) and Ni2–Pr (2.90 Å) don't count, since on relaxing one of the two atoms goes back to its own site. Ni2–Pr (5.47 Å), which is much dearer, fails a check, so its own energy is unsure. One Ni lies 6.2 Å away, about as far as the supercell reaches, yet its bond to one Zn, which is 4.5 Å from the defect, goes from 2.85 to 3.21 Å. So the distortion may be that of the defect and its copies together, and a lone one's may differ. Further pairs were relaxed only with that potential, which puts Pr–Zn (3.21 Å) and Pr–Zn (3.24 Å) higher, though it can misrank them, but can't rule out Ni1–Pr (4.20 Å)."]}, "run_times": {"this_property": ["The learned potential PET-OMat, relaxations of a supercell with an antisite pair, 2 runs (54 atoms): 30 s (6 defect positions) and 1.8 min (4 defect positions) on 16 vCPUs (AMD EPYC).", "Our DFT code, r²SCAN relaxation in a fixed cell, 9 runs (54 atoms, 3×3×3 k-mesh): from 69 s (4 steps) to 5.5 min (16 steps) on 16 vCPUs (AMD EPYC), summing to 21 min.", "Our DFT code, r²SCAN single point, 18 runs: from 49 s (9 atoms, 1,050 k-points) to 5.8 min (54 atoms, 175 k-points) on 16 vCPUs (AMD EPYC), summing to 63 min.", "Our DFT code, r²SCAN single point (9 atoms, 162 k-points): 13 s on 4 vCPUs (AMD EPYC).", "Together these used 23 vCPU-hours.", "Its runs, timed or not, include those on the perfect crystal."]}}